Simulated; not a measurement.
{"formula": "MgSO4", "space_group": "I4_1/amd", "property": "band gap", "method": {"name": "HSE06, without phonons or spin–orbit coupling, but for the values that name the coupling", "program": "dft"}, "values": {"band_gap_eV": 7.94, "gap_type": "direct", "valence_top_at": "Γ", "conduction_bottom_at": "Γ", "least_direct_gap_eV": 7.94, "band_gap_with_spin_orbit_eV": 7.94}, "structure": {"origin_choice": 2, "cell": {"a": 6.55, "c": 5.695}, "sites": [["Mg", "4a", 0, 0.75, 0.125], ["S", "4b", 0, 0.25, 0.375], ["O", "16h", 0, 0.0722, 0.2151]], "relaxed_in": "r²SCAN", "starting_structure": "a calculated one from the Open Quantum Materials Database"}, "ground_state": {"method": "r²SCAN", "program": "dft", "energy_above_hull_meV_per_atom": 73, "band_gap_eV": 6.75, "magnetic_order": "none"}, "notes_on_the_results": {"notes": ["Spin–orbit coupling doesn't change the gap in r²SCAN on this structure, and so is taken not to change HSE06's.", "The remaining notes are on the crystal's structure and ground state.", "The crystal lies 73 meV per atom above another structure of this formula, a measured one (COD 2300128) in space group Cmcm."], "on_the_method": {"known_error": "In our tests on 19 crystals other than halides to which it gave over 6 eV, HSE06 missed the measured gap, mostly an edge of absorption, by 0.65 eV on average, and was usually too narrow."}}, "run_times": {"this_property": ["HSE06 single point with band energies (12 atoms, 45 k-points, bands at 3 k-points): 7 s on 16 vCPUs (Intel Xeon).", "r²SCAN+SOC single point with band energies (12 atoms, 72 k-points, with a search for the band edges over many further k-points): 14 s on 16 vCPUs (Intel Xeon).", "Together these used 5.6 vCPU-minutes.", "Of these, the runs added for a study of the band edges with spin–orbit coupling (methods run: r²SCAN+SOC) used 3.7 vCPU-minutes.", "A calculation may also rest on runs that weren't added for it."]}}